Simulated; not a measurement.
{"formula": "C6H12PON3", "space_group": "R3m", "property": "spin–orbit splittings at the band edges", "method": {"name": "r²SCAN with spin–orbit coupling", "program": "dft", "known_error": "In our tests on 11 semiconductors with no atom heavier than tellurium, r²SCAN's split-off energies were typically 5% under the measured ones (in Carrier and Wei, arXiv:cond-mat/0403409), while its gaps are usually too narrow, and its spin splittings have had only one test against measurement (Sakano et al., arXiv:1205.3005)."}, "notes": ["The bands, and so the gap, were made self-consistent with spin–orbit coupling, with no atom moved.", "Coordinates of k are in the reciprocal axes of the conventional cell.", "The remaining notes are on the crystal's structure and ground state.", "In a crystal of molecules, the gap in r²SCAN+rVV10 was typically 35 to 45% narrower than by G₀W₀ in our tests."], "values": {"r²SCAN_gap_without_the_coupling_eV": 4.42, "r²SCAN_gap_with_the_coupling_eV": 4.42, "valence_top_at": "zone-boundary point k = (0, 1, 0.5)", "conduction_bottom_at": "near k = (0, 1, 0.06)", "valence_spin_splitting_meV": 0, "valence_spin_splitting_coefficient_α_eV_Å": "under 0.05", "conduction_spin_splitting_meV": 0}, "structure": {"cell": {"a": 9.167, "c": 7.276}, "sites": [["C", "9b", 0.0866, 0.9134, 0], ["C", "9b", 0.2315, 0.7685, 0.4043], ["H", "9b", 0.0856, 0.9144, 0.1501], ["H", "9b", 0.1516, 0.8484, 0.9501], ["H", "18c", 0.0989, 0.3922, 0.364], ["P", "3a", 0, 0, 0.6214], ["O", "3a", 0, 0, 0.4158], ["N", "9b", 0.2438, 0.7562, 0.6055]], "relaxed_in": "r²SCAN+rVV10", "starting_structure": "a measured one from the Crystallography Open Database"}, "ground_state": {"method": "r²SCAN+rVV10", "program": "dft", "energy_above_hull_meV_per_atom": 225, "magnetic_order": "none"}, "notes_on_the_results": {"notes": ["Without the coupling, neither edge is a threefold level that lies clear of the other bands, so no split-off energy is given.", "Spins at the valence edge: the band's two branches lie within 1 meV of each other. Near the zone-boundary point k = (0, 1, 0.5) they have no splitting that is linear in k, or one with a coefficient under 0.05 eV Å.", "Spins at the conduction edge: the band's two branches lie within 1 meV of each other. The edge is a valley away from the k-points at which time reversal makes them meet, so it has no linear coefficient."]}, "run_times": {"this_property": ["r²SCAN single point, 2 runs (23 atoms): 15 s (4×4×4 k-mesh) and 29 s (208 k-points) on 4 vCPUs (Intel Xeon).", "r²SCAN single point with band energies, 2 runs (23 atoms, 4×4×4 k-mesh): 4 s (bands at 48 k-points) and 8 s (bands at 64 k-points) on 16 vCPUs.", "r²SCAN single point with band energies (23 atoms, 4×4×4 k-mesh, bands at 18 k-points): 10 s on 4 vCPUs (Intel Xeon).", "r²SCAN+SOC single point with band energies (23 atoms, 4×4×4 k-mesh, with a search for the band edges over many further k-points): 26 s on 16 vCPUs (Intel Xeon).", "Together these used 14 vCPU-minutes."]}}